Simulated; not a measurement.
{"property": "XPS core-level shifts at a defect", "host": "4H-SiC", "formula": "SiC", "space_group": "P6_3mc", "defect": "Al on a site of Si next to a vacancy of C", "symbol": "Al_Si–v_C(+1)", "charge": 1, "series": ["Core-level shifts of Al in 4H-SiC", "Core-level shifts of the host's atoms around a guest on a site of Si next to a vacancy of C in 4H-SiC"], "method": "Every value is calculated by DFT, and not measured, in the plane-wave PAW program VASP 6.6.1. The cell has 160 sites, on a lattice from r²SCAN in our DFT code, with one mean-value k-point, a cutoff of 410 eV and the PAW files Al_GW, C and Si_GW. The start is the lowest state of this charge in an earlier search of many sites, shapes and spins, in r²SCAN and HSE06. Its relaxation is in the meta-GGA r²SCAN, as a closed shell. That state's bonds, charges and core levels are used to choose at most three atoms, within 5.5 Å of the defect. On that structure, r²SCAN, the screened hybrid HSE06 and the GGA PBEsol give each one's binding energy as the difference of two total energies (ΔSCF), without and with a whole core hole. Its electron leaves the cell, the valence electrons relax, and the atoms and the other core electrons are held. The hole has no spin, and there is no spin–orbit coupling. Such an energy holds a constant of the PAW file, so only its shift is given, from a reference in the same supercell. Our own code aligns each cell with the perfect one by its far atoms' core levels, and takes out the potential of a charged defect's images, as Kumagai and Oba's point charges (Phys. Rev. B 89, 195205) in the crystal's calculated static permittivity. Bader charges are from critic2, with the smooth valence density summed in the whole density's basins, so they can differ from all-electron ones. The warm-ups start from neutral atoms' density, which in a charged cell draws a harmless warning from VASP's mixer (BRMIX).", "definitions": "A positive shift is to a higher binding energy. It's that between two peaks of one sample, with one Fermi level, in the limit of few defects. A defect that moves the Fermi level also moves all the peaks together, which isn't counted. A charged defect's own potential is counted, with no screening by free carriers or by a nearby defect of the other sign. The initial-state part is from the Kohn–Sham core level in the ground state, and the screening part is the rest, which is negative where the electrons screen the hole better than at the reference. The final state is the one that an SCF with a closed shell reached, and there are no satellites, widths or intensities. Few atoms lie beside a dilute defect, so a shift doesn't show that its peak could be seen. A small v is a vacancy.", "lab_check": "This method missed its lab check, whose mark was a mean miss of 25%. On 36 shifts of a host's atom with one or two known bonds changed, r²SCAN's mean miss was 0.63 eV, or 56% of the measured shifts' mean size (59% in HSE06 and 52% in PBEsol). Of the 34 that were measured at 0.3 eV or more, it gave 33 the right sign and 1 almost no shift, but it gave the smaller shift of Si–H in silicon the wrong sign. All are lines of O, C, Si, Ge or As, so no metal's line was checked, and none was measured at a lone defect in a bulk crystal. They are of the same bond at a surface, at an interface or in a film, where its strain, screening and charge differ. Our shift was too large in 13 of the 14 where our defect was charged (mostly O–H), and too small in 15 of the 22 where it was neutral. On 6 shifts between two forms of a guest, mostly in heavily doped or implanted samples, r²SCAN's mean miss was 2.55 eV (89%), with every sign right. Most of that miss is from two shifts in SiO₂ between forms of opposite charge, which it made about 2.5 times too large.", "known_error": "In our tests in r²SCAN, a cell about twice as large moved 35 shifts at 16 charged defects by a mean 0.02 eV (1.5% of their mean size) and at most 0.08, and 12 shifts at 6 neutral ones by a mean 0.04 eV (6%) and at most 0.15, at a deep defect in silicon. A cutoff of 600 eV with harder PAW files for the light elements moved 20 shifts by a mean 0.01 eV (0.7%). Like atoms' core levels in the perfect cells differ by up to 0.04 eV, and mostly by under 0.01, so a shift of under 0.1 eV means little. Searching 61 defects again, with three times the random moves, found a lower state at 7 of their 183 stable charges (4%).", "notes": ["Any electrons in the empty site are counted in its neighbours' Bader charges, and can be shared out unevenly among like atoms, so only their sum is reliable.", "In our tests on a few gas molecules, the frozen core of this PAW file for Al put two Al 2p shifts a mean 0.15 eV (12%) off all-electron ΔSCF's in PySCF.", "In our tests on a few gas molecules, the frozen core of this PAW file for Si made Si 2p shifts about 10% larger than all-electron ΔSCF's in PySCF with bonds to F or Cl, and about 20% with bonds to O."], "lines": [{"line": "Al 2p", "atom": "Al1", "which": "the defect's own Al", "neighbours_in_r²SCAN": "3 C at 1.93 Å", "Bader_charge_in_r²SCAN_e": 2.15, "against": "the line of Al_Si(-1) in the same crystal", "shift_eV": {"r²SCAN": 1.56, "HSE06": 1.63, "PBEsol": 1.52}, "agreement_between_methods": "The three methods agree on the sign. They span 0.11 eV, or 7% of their mean size.", "parts_in_r²SCAN_eV": {"initial_state": 1.68, "screening": -0.12}, "alignment_and_images_included_in_r²SCAN_eV": 0.62, "reference_sites_in_r²SCAN": [{"neighbours": "4 C at 1.97 to 1.98 Å", "Bader_charge_e": 2.29}]}, {"line": "C 1s", "atom": "C3", "which": "the C whose bonds the defect changes most, or one of several such, which is on or near a site of its own, 1.9 Å from the nearest part of the defect", "neighbours_in_r²SCAN": "3 Si at 1.84 to 1.88 Å and 1 Al at 1.93 Å", "Bader_charge_in_r²SCAN_e": -2.78, "against": "the line of C on the same kind of site in the perfect crystal", "shift_eV": {"r²SCAN": -0.17, "HSE06": -0.16, "PBEsol": -0.14}, "shift_from_the_mean_line_of_all_its_sites_eV": {"r²SCAN": -0.19, "HSE06": -0.19, "PBEsol": -0.16}, "agreement_between_methods": "The three methods agree on the sign. They span 0.03 eV, or 19% of their mean size.", "parts_in_r²SCAN_eV": {"initial_state": -0.12, "screening": -0.05}, "alignment_and_images_included_in_r²SCAN_eV": 0.26, "reference_sites_in_r²SCAN": [{"is_this_atom's": true, "share": 0.5, "neighbours": "4 Si at 1.88 to 1.90 Å", "Bader_charge_e": -2.73, "shift_from_the_mean_eV": -0.03}, {"share": 0.5, "neighbours": "4 Si at 1.89 Å", "Bader_charge_e": -2.73, "shift_from_the_mean_eV": 0.03}]}, {"line": "Si 2p", "atom": "Si5", "which": "the Si whose bonds the defect changes most, or one of several such, which is on or near a site of its own, 2.0 Å from the nearest part of the defect", "neighbours_in_r²SCAN": "3 C at 1.86 Å", "Bader_charge_in_r²SCAN_e": 2.14, "against": "the line of Si on the same kind of site in the perfect crystal", "shift_eV": {"r²SCAN": 0.57, "HSE06": 0.68, "PBEsol": 0.57}, "shift_from_the_mean_line_of_all_its_sites_eV": {"r²SCAN": 0.59, "HSE06": 0.7, "PBEsol": 0.59}, "agreement_between_methods": "The three methods agree on the sign. They span 0.11 eV, or 18% of their mean size.", "parts_in_r²SCAN_eV": {"initial_state": 1.04, "screening": -0.47}, "alignment_and_images_included_in_r²SCAN_eV": 0.26, "reference_sites_in_r²SCAN": [{"share": 0.5, "neighbours": "4 C at 1.88 to 1.89 Å", "Bader_charge_e": 2.74, "shift_from_the_mean_eV": -0.02}, {"is_this_atom's": true, "share": 0.5, "neighbours": "4 C at 1.89 to 1.90 Å", "Bader_charge_e": 2.73, "shift_from_the_mean_eV": 0.02}]}], "structure_in_r²SCAN": {"shape": "One Al lies on a 4-fold site of Si, with 3 C at 1.93 Å. A 4-fold site of C is empty, 2.04 Å from the Al. The empty site of C is of kind 2 of 2, which has 4 Si at 1.89 Å in the perfect crystal. The site of Si that holds Al is of kind 1 of 2, which has 4 C at 1.88 to 1.89 Å in the perfect crystal.", "largest_force_eV_per_Å": 0.02, "triplet_above_the_closed_shell_at_this_structure_and_k_point_eV": 2.28, "nearest_and_most_shifted_atoms": {"columns": "atom, x, y and z (Å from the defect's middle), Bader charge (e), and initial-state shift (eV; Al 2p, C 1s and Si 2p) from its own site in the perfect crystal, or for one of the defect's own atoms from its reference", "rows": ["Al1 0.000 0.000 -1.021 +2.15 +1.68", "C2 1.618 -0.932 -1.505 -2.78 -0.12", "C3 0.000 1.868 -1.505 -2.78 -0.12", "C4 -1.619 -0.934 -1.504 -2.78 -0.11", "Si5 -1.609 0.930 1.691 +2.14 +1.04", "Si6 0.001 -1.862 1.691 +2.15 +1.03", "Si7 1.613 0.931 1.690 +2.16 +1.05", "Si8 0.000 1.794 -3.385 +2.73 +0.22", "Si9 1.553 -0.897 -3.385 +2.73 +0.22", "Si10 -1.554 -0.897 -3.386 +2.73 +0.22", "C11 0.001 0.000 -3.998 -2.73 +0.30", "C12 3.066 -0.009 1.013 -2.70 +0.69", "C13 1.526 2.659 1.012 -2.70 +0.69", "C14 -1.523 2.660 1.014 -2.70 +0.73", "C15 -3.065 -0.009 1.013 -2.70 +0.68", "C16 -1.539 -2.651 1.015 -2.70 +0.68", "C17 1.542 -2.652 1.011 -2.69 +0.73", "C18 1.536 0.885 3.548 -2.71 +0.71", "C19 -1.534 0.885 3.549 -2.71 +0.70", "C20 0.001 -1.774 3.548 -2.71 +0.70"]}, "references": {"Al_Si(-1)": "One Al lies on a 4-fold site of Si, with 4 C at 1.97 to 1.98 Å. The site of Si that holds Al is of kind 2 of 2, which has 4 C at 1.89 to 1.90 Å in the perfect crystal."}, "primitive_cell_Å": ["3.0779 0.0000 0.0000", "-1.5390 2.6655 0.0000", "0.0000 0.0000 10.0772"], "supercell_matrix": [[0, 4, 0], [2, -1, -1], [-5, -2, 0]], "nearest_image_Å": 12.3}, "run_times": ["r²SCAN relaxation in VASP, with core levels and a triplet's single point, 2 runs (159 to 160 atoms): 237 to 314 s each on 16 vCPUs (AMD EPYC, Intel Xeon).", "r²SCAN relaxation of the perfect cell in VASP, with core levels and Bader charges (160 atoms): 369 s on 16 vCPUs (AMD EPYC).", "r²SCAN single point in VASP, and its Bader charges in critic2, 3 runs (159 to 160 atoms): 182 to 369 s each on 16 vCPUs (AMD EPYC).", "r²SCAN single points without a core hole and with each, in VASP, from a semilocal warm-up, 4 runs (159 to 160 atoms): 347 to 863 s each on 16 vCPUs (AMD EPYC, Intel Xeon).", "HSE06 single point without a core hole, in VASP, from a semilocal warm-up, 3 runs (159 to 160 atoms): 629 to 800 s each on 16 vCPUs (AMD EPYC).", "HSE06 single point with a core hole, in VASP, from a semilocal warm-up, 8 runs (159 to 160 atoms): 391 to 843 s each on 16 vCPUs (AMD EPYC).", "PBEsol single points without a core hole and with each, in VASP, from a semilocal warm-up, 4 runs (159 to 160 atoms): 165 to 567 s each on 16 vCPUs (AMD EPYC, Intel Xeon).", "PBEsol single point without a core hole, in VASP, from a semilocal warm-up (160 atoms): 72 s on 16 vCPUs (AMD EPYC)."]}